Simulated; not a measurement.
{"formula": "Sr2Zn2As3", "space_group": "C2/m", "property": "relaxed structure and formation energy", "method": {"name": "r²SCAN", "program": "dft", "known_error": "On compounds other than oxides and halides in our tests, it missed measured formation enthalpies by 0.06 eV per atom and volumes by 1.6% on average. Its competing phases and elements may have used one too. Put on one zero, their energies agreed within 0.13 meV per atom in nine of ten, but about one magnetic run in fifty ended in another state."}, "notes": ["A learned potential took the relaxation's first steps, and DFT finished it. No distortion of lower symmetry was looked for, except any that an order of spins or orbitals brings, so the crystal may be unstable against one.", "The hull is built from a list of measured and predicted phases of these elements, in the same method. Most of those were relaxed by a learned potential and then loosely by DFT, which in a few left the potential's cell as it was.", "A label such as Sr1 counts that element's sites, in the structure's order.", "The formation energy is relative to fcc Sr (ferromagnetic in r²SCAN, unlike the real metal; the moments lower that metal by about 8 meV per Sr atom), hcp Zn and black As (not its usual form).", "Our list of phases has no other structure of this formula, so none was compared."], "caution": "Some of these results are doubtful; see the notes after them.", "values": {"formation_energy_eV_per_atom": -0.954, "energy_above_hull_meV_per_atom": 0, "cohesive_energy_eV_per_atom": 3.12, "band_gap_eV": 0.34, "gap_is_direct": false, "least_direct_gap_eV": 0.4, "density_g_per_cm3": 5.25, "volume_Å3_per_atom": 24.0, "magnetic_order": "none", "dimensions_of_bonding": 3, "is_polar": false, "nearest_neighbours_Å": {"As–As": 2.5, "Zn–As": 2.53, "Sr–As": 3.09}, "neighbours": {"Sr1": "7 As at 3.18 to 3.31 Å [1 more As at 3.97 Å]", "Sr2": "6 As at 3.09 to 3.15 Å [SrAs₆ octahedron, angles 85 to 95°]", "Zn1": "4 As (1 at 2.53, 2 at 2.56 and 1 at 2.66 Å) and 1 Zn at 2.97 Å [ZnAs₄ tetrahedron, angles 102 to 114°]", "Zn2": "4 As (1 at 2.53, 2 at 2.55 and 1 at 2.65 Å) [ZnAs₄ tetrahedron, angles 106 to 114°]", "As1": "4 Zn (1 at 2.53, 2 at 2.55 and 1 at 2.66 Å) and 3 Sr (1 at 3.10 and 2 at 3.12 Å)", "As2": "3 Zn (1 at 2.53 and 2 at 2.56 Å) and 4 Sr (1 at 3.09, 2 at 3.18 and 1 at 3.27 Å)", "As3": "1 As at 2.50 Å, 1 Zn at 2.65 Å (As–As–Zn 118°) and 6 Sr (2 at 3.15, 2 at 3.24 and 2 at 3.31 Å)"}, "shortest_distances_of_other_pairs_Å": {"Sr–Zn": 3.36, "Sr–Sr": 3.79}, "lowest_mixture_of_other_formulas": [{"formula": "SrZn2As2", "space_group": "P-3m1", "share_of_atoms": 0.595, "formation_energy_eV_per_atom": -0.815, "structure_is_from": "the Materials Project"}, {"formula": "Sr2ZnAs2", "space_group": "Ibam", "share_of_atoms": 0.238, "formation_energy_eV_per_atom": -1.153, "structure_is_by_analogy": true}, {"formula": "Sr3As4", "space_group": "Fdd2", "share_of_atoms": 0.167, "formation_energy_eV_per_atom": -1.151, "structure_is_from": "the Materials Project"}], "energy_above_that_mixture_meV_per_atom": -2}, "measured": ["Measured at 173 K: a = 16.212 Å, b = 4.275 Å, c = 11.955 Å and β = 126.27° (Stoyko et al., Inorganic Chemistry, 2012; COD 4328428). The relaxed volume is 0.6% larger. In the measured cell, the relaxed fractional coordinates put every atom within 0.04 Å of its measured place.", "Measured: volume 23.86 Å³/atom (173 K, diffraction)."], "structure": {"cell": {"a": 16.28, "b": 4.28, "c": 11.967, "beta": 126.31}, "sites": [["Sr", "4i", 0.1069, 0, 0.4505], ["Sr", "4i", 0.2337, 0, 0.8369], ["Zn", "4i", 0.0879, 0, 0.1493], ["Zn", "4i", 0.4618, 0, 0.187], ["As", "4i", 0.109, 0, 0.9563], ["As", "4i", 0.3498, 0, 0.7059], ["As", "4i", 0.4252, 0, 0.3751]], "relaxed_in": "r²SCAN", "before_relaxation": {"source": "a measured one from the Crystallography Open Database", "space_group": "C2/m", "cell": {"a": 16.212, "b": 4.275, "c": 11.955, "beta": 126.27}, "sites": [["Sr", "4i", 0.1075, 0, 0.4518], ["Sr", "4i", 0.2331, 0, 0.8359], ["Zn", "4i", 0.0887, 0, 0.1511], ["Zn", "4i", 0.462, 0, 0.1857], ["As", "4i", 0.1108, 0, 0.9581], ["As", "4i", 0.3481, 0, 0.7027], ["As", "4i", 0.4248, 0, 0.3753]]}}, "notes_on_the_results": {"notes": ["With a gap as narrow as this crystal's, r²SCAN can put the wrong valley lowest, as it does in Ge.", "Through its 7 As, Sr1 shares faces with 4 Sr, edges with 5 Sr and 3 Zn, and corners with 6 Sr and 7 Zn. Through its 6 As, Sr2 shares a face with 1 Sr, edges with 5 Sr and 5 Zn, and corners with 6 Sr (Sr–As–Sr 127 to 146°) and 7 Zn. Through its 4 As, Zn1 shares edges with 3 Sr and 3 Zn, and corners with 8 Sr and 4 Zn (Zn–As–Zn 111 to 114°). Through its 4 As, Zn2 shares edges with 5 Sr and 2 Zn, and corners with 6 Sr and 4 Zn (Zn–As–Zn 111 to 114°).", "The relaxed crystal is itself among the listed phases, one from the Materials Project, and the Materials Project or the COD lists a sample in its space group.", "No moments survive from a start with parallel spins.", "The band gap is indirect, from a point near k = (0.5, 0, 0.17) to a point near k = (0.12, 0, 0.23). At their nearest, the two edges' k-points lie 0.16 Å⁻¹ apart. The least direct gap lies at a point near k = (0.2, 0, 0.23). Here k is in the reciprocal axes of the conventional cell.", "In r²SCAN, a gap as narrow as this crystal's is often half the real one, or less."]}, "run_times": {"relaxation_and_ground_state": ["r²SCAN single point, 2 runs (14 atoms): 16 s (120 k-points) and 21 s (36 k-points, spin-polarised) on 4 vCPUs (AMD EPYC).", "r²SCAN single point (14 atoms, 160 k-points): 12 s on 16 vCPUs (AMD EPYC).", "r²SCAN relaxation (14 atoms, 81 k-points, 6 steps): 11 s on 16 vCPUs (AMD EPYC).", "r²SCAN single point with band energies, 3 runs (14 atoms, 81 k-points): from 8 s (bands at 20 k-points) to 12 s (bands at 133 k-points) on 16 vCPUs (AMD EPYC), summing to 31 s.", "r²SCAN single point with band energies (14 atoms, 81 k-points, bands at 10 k-points): 17 s on 4 vCPUs (AMD EPYC).", "Together these used 18 vCPU-minutes."]}}